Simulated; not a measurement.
{"formula": "Ca5(PO4)3F", "space_group": "P6_3/m", "property": "electric field gradients and quadrupole couplings", "method": {"name": "r²SCAN", "program": "dft", "known_error": "In our tests on 74 crystals, 83 quadrupole couplings of various elements lay typically 10% from the measured ones, and within 25% four times in five, though small ones can be far off."}, "notes": ["The gradients are for atoms at rest. Vzz is the tensor's principal value of largest size. A coupling is the size of eQVzz/h, for the isotope's tabulated quadrupole moment Q (Stone, IAEA, INDC(NDS)-0833, 2021). A site's number counts its element's sites in the structure's order.", "The remaining notes are on the crystal's structure and ground state.", "The gap in r²SCAN is typically 20 to 30% too narrow, by our tests."], "caution": "Some of these results are doubtful; see the notes after them.", "values": {"sites": {"Ca1": {"Vzz_1e21_V_per_m2": -2.56, "asymmetry": 0.0, "isotope": "43Ca", "quadrupole_coupling_size_MHz": 2.52, "highest_NQR_line_MHz": 0.54}, "Ca2": {"Vzz_1e21_V_per_m2": 2.11, "asymmetry": 0.91, "isotope": "43Ca", "quadrupole_coupling_size_MHz": 2.08, "highest_NQR_line_MHz": 0.406}, "P": {"Vzz_1e21_V_per_m2": 0.33, "asymmetry": 0.79}, "O1": {"Vzz_1e21_V_per_m2": 7.92, "asymmetry": 0.14, "Vzz_axis": "at right angles to c (towards a neighbouring P)", "isotope": "17O", "quadrupole_coupling_size_MHz": 4.9, "highest_NQR_line_MHz": 1.47}, "O2": {"Vzz_1e21_V_per_m2": 7.6, "asymmetry": 0.07, "Vzz_axis": "at right angles to c (towards a neighbouring P)", "isotope": "17O", "quadrupole_coupling_size_MHz": 4.71, "highest_NQR_line_MHz": 1.41}, "O3": {"Vzz_1e21_V_per_m2": 7.67, "asymmetry": 0.18, "Vzz_axis": "towards a neighbouring P", "isotope": "17O", "quadrupole_coupling_size_MHz": 4.75, "highest_NQR_line_MHz": 1.41}, "F": {"Vzz_1e21_V_per_m2": -1.86, "asymmetry": 0.0}}}, "structure": {"cell": {"a": 9.365, "c": 6.869}, "sites": [["Ca", "4f", "1/3", "2/3", 0.0009], ["Ca", "6h", 0.0053, 0.2478, 0.25], ["P", "6h", 0.3986, 0.3686, 0.25], ["O", "6h", 0.1576, 0.6727, 0.25], ["O", "6h", 0.5333, 0.1225, 0.25], ["O", "12i", 0.0856, 0.3415, 0.5696], ["F", "2a", 0, 0, 0.25]], "relaxed_in": "r²SCAN", "starting_structure": "a measured one from the Crystallography Open Database"}, "ground_state": {"method": "r²SCAN", "program": "dft", "energy_above_hull_meV_per_atom": 0, "magnetic_order": "none"}, "notes_on_the_results": {"notes": ["By Löwdin's projections, O1's p orbital along the axis of Vzz holds 1.56 electrons, and the two across it 1.77 each on average; O2's p orbital along the axis of Vzz holds 1.57 electrons, and the two across it 1.77 each on average; O3's p orbital along the axis of Vzz holds 1.57 electrons, and the two across it 1.77 each on average. These counts move charge from anions to cations, so they compare only between sites with like neighbours, and to about 0.03 electron. In our tests such counts followed large changes of a gradient, but not always those of about 10%.", "Where the asymmetry is near 1, Vzz's sign and axis say little."]}, "run_times": {"this_property": ["r²SCAN single point with electric field gradients (42 atoms, 96 k-points): 10 s on 16 vCPUs (AMD EPYC).", "r²SCAN single point (42 atoms, 96 k-points): 12 s on 16 vCPUs (AMD EPYC).", "Together these used 5.9 vCPU-minutes."]}}